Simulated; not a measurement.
{"formula": "Mg2PtNpO8", "space_group": "Cmmm", "property": "magnetic ground state among collinear orders", "method": {"name": "r²SCAN", "program": "dft", "known_error": "On compounds of Ce, Yb and the actinides in our tests, it told rightly whether a magnet has a net moment or is an antiferromagnet in 29 of 41, and gave moments to 30 of 43 that have no magnetic order."}, "notes": ["The moments are spins alone, and a site's is that within a sphere whose radius is about 0.4 of its atom's shortest bond.", "A label such as O1 counts that element's sites, in the structure's order.", "The values with spin–orbit coupling rest on a further run, with no atom moved and the spins started along c. All the others leave it out. A small change in an actinide's spin doesn't show that the coupling matters little.", "A partly filled 5f shell has several states in r²SCAN, and a calculation can end in one that is up to 0.1 eV per atom above the lowest, with another gap and another ranking of the magnetic orders.", "The moments on neptunium are the spins alone, without the orbital moment, which opposes the spin and is usually as large or larger. The real moments on neptunium, and their order, may be quite different, or they may vanish.", "The fillings of the 5f orbitals in these states weren't compared, so some of the difference between them may not be a coupling of the spins.", "r²SCAN puts the filled 5f levels of neptunium too high and the empty ones too low, which can close a gap.", "Without a U, r²SCAN can turn an insulating oxide or halide with moments into a metal.", "The magnetic orders were compared without spin–orbit coupling, which is strong on Pt, and can change which is lowest.", "r²SCAN can give a metal moments that are too large, or that the real one lacks, and can choose the wrong order."], "caution": "Some of these results are doubtful; see the notes after them.", "values": {"magnetic_order": "antiferromagnetic", "kind_of_order_is_decided_in_this_method": true, "net_moment_μB_per_formula_unit": 0.0, "site_moments_μB": {"Pt": [0.47, -0.47], "Np": [0.95, -0.95], "O1": [0.4, -0.4], "O2": [0.06, -0.06], "O3": [0.06, -0.06]}, "with_spin_orbit": {"sizes_of_spin_moments_μB": {"Pt": 0.39, "Np": 0.82, "O": {"from": 0.05, "to": 0.37}}}, "without_it_on_the_same_k_points": {"sizes_of_spin_moments_μB": {"Pt": 0.47, "Np": 0.95, "O": {"from": 0.06, "to": 0.4}}}, "list_of_orders": [{"order": "the ground state's order (spins opposed in all of the Np–Pt pairs at 3.16 Å and all of the Pt–Pt pairs at 4.70 Å)", "energy_meV_per_magnetic_atom": -24}, {"order": "spins opposed in all of the Np–Pt pairs at 3.16 Å and half of the Pt–Pt pairs at 4.70 Å", "energy_meV_per_magnetic_atom": -15.3}, {"order": "spins opposed in half of the Np–Pt pairs at 3.16 Å and all of the Pt–Pt pairs at 4.70 Å", "energy_meV_per_magnetic_atom": -9.8}, {"order": "Np opposed to Pt (spins opposed in all of the Np–Pt pairs at 3.16 Å and none of the Pt–Pt pairs at 4.70 Å)", "energy_meV_per_magnetic_atom": -2.8}, {"order": "parallel spins", "energy_meV_per_magnetic_atom": 0}]}, "structure": {"cell": {"a": 6.507, "b": 6.777, "c": 6.33}, "sites": [["Mg", "4k", 0, 0, 0.2415], ["Pt", "2b", 0.5, 0, 0], ["Np", "2c", 0.5, 0, 0.5], ["O", "4g", 0.2118, 0, 0], ["O", "4h", 0.2027, 0, 0.5], ["O", "8n", 0, 0.3042, 0.2355]], "relaxed_in": "r²SCAN", "starting_structure": "a calculated one from the Alexandria database"}, "ground_state": {"method": "r²SCAN", "program": "dft", "energy_above_hull_meV_per_atom": 93}, "notes_on_the_results": {"notes": ["By their coarse meshes of k-points, the list's energies can be several meV off.", "Spins are opposed in all of the Np–Np pairs at 4.70 Å and in none at 6.33 Å. The spins form alternating (010) layers, 3.4 Å apart.", "This is the lowest state found from ten collinear starts. The list's distances and energies, per Np, are from rougher runs with fewer k-points, on the structure relaxed from parallel spins. With the two compared states relaxed and with the full k-points, this state lies 30 meV per Np below parallel spins. The list leaves out further states, from −5.0 up.", "Spin–orbit coupling takes the ground state's density of states at the Fermi level from 0.25 to 0.39 per eV per atom."]}}